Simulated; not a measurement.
{"formula": "Tl5InCl6", "space_group": "C2/m", "property": "electric field gradients and quadrupole couplings", "method": {"name": "r²SCAN+rVV10", "program": "dft", "known_error": "In our tests on 74 crystals, 83 quadrupole couplings of various elements lay typically 10% from the measured ones, and within 25% four times in five, though small ones can be far off."}, "notes": ["The gradients are for atoms at rest. Vzz is the tensor's principal value of largest size. A coupling is the size of eQVzz/h, for the isotope's tabulated quadrupole moment Q (Stone, IAEA, INDC(NDS)-0833, 2021). A site's number counts its element's sites in the structure's order.", "Spin–orbit coupling is left out, which can move the gradients at and beside Tl and In. In our tests it moved some heavy elements' by next to nothing, and Bi's in Bi₂Se₃ by over half.", "We haven't compared a gradient at Tl1, Tl2 and Tl3 with measurement, so the known error doesn't cover it.", "The remaining notes are on the crystal's structure and ground state.", "Without spin–orbit coupling, the gap in r²SCAN+rVV10 of a halide of Tl or Pb is typically about 10% too narrow.", "With spin–orbit coupling a gap in r²SCAN+rVV10 is usually too narrow, so it needn't be nearer the real one than the gap without."], "caution": "Some of these results are doubtful; see the notes after them.", "values": {"sites": {"Tl1": {"Vzz_1e21_V_per_m2": 0.35, "asymmetry": 0.58}, "Tl2": {"Vzz_1e21_V_per_m2": 0.21, "asymmetry": 0.01}, "Tl3": {"Vzz_1e21_V_per_m2": 0.158, "asymmetry": 0.84}, "In": {"Vzz_1e21_V_per_m2": 0.107, "asymmetry": 0.01, "isotope": "115In", "quadrupole_coupling_size_MHz": 1.99, "highest_NQR_line_MHz": 0.332}, "Cl1": {"Vzz_1e21_V_per_m2": 0.181, "asymmetry": 0.12, "Vzz_axis": "along its bonds to In and Tl", "isotope": "35Cl", "quadrupole_coupling_size_MHz": 0.359, "highest_NQR_line_MHz": 0.18}, "Cl2": {"Vzz_1e21_V_per_m2": 0.176, "asymmetry": 0.15, "Vzz_axis": "along its bonds to In and Tl", "isotope": "35Cl", "quadrupole_coupling_size_MHz": 0.347, "highest_NQR_line_MHz": 0.174}}}, "structure": {"cell": {"a": 7.784, "b": 13.482, "c": 7.787, "beta": 109.47}, "sites": [["Tl", "2a", 0, 0, 0], ["Tl", "4g", 0, 0.3325, 0], ["Tl", "4h", 0, 0.1663, 0.5], ["In", "2d", 0, 0.5, 0.5], ["Cl", "4i", 0.2519, 0, 0.7504], ["Cl", "8j", 0.2486, 0.3341, 0.7487]], "relaxed_in": "r²SCAN+rVV10", "starting_structure": "a calculated one from the Alexandria database"}, "ground_state": {"method": "r²SCAN+rVV10", "program": "dft", "energy_above_hull_meV_per_atom": 55, "magnetic_order": "none"}, "notes_on_the_results": {"notes": ["By Löwdin's projections, Cl1's p orbital along the axis of Vzz holds 1.81 electrons, and the two across it 1.81 each on average; Cl2's p orbital along the axis of Vzz holds 1.81 electrons, and the two across it 1.81 each on average. These counts move charge from anions to cations, so they compare only between sites with like neighbours, and to about 0.03 electron. In our tests an imbalance of under 0.2 electron followed the gradient poorly.", "Where the asymmetry is near 1, Vzz's sign and axis say little."]}, "run_times": {"this_property": ["r²SCAN+rVV10 single point with electric field gradients (12 atoms, 108 k-points): 15 s on 16 vCPUs (Intel Xeon).", "r²SCAN+rVV10 single point (12 atoms, 108 k-points): 10 s on 16 vCPUs (Intel Xeon).", "Together these used 6.7 vCPU-minutes."]}}